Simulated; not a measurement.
{"formula": "CdP2", "space_group": "I4_122", "property": "point defect", "of": {"defect": "P vacancy"}, "method": {"name": "HSE06 supercell at one k-point, with the atoms held where r²SCAN left them after a search in PBEsol, and corrected for its size", "program": "VASP 6.6.1, with our DFT code for the band gap and the permittivities, and pydefect 0.10.1 for the correction"}, "notes": ["Charges from +3 to −1 were calculated, in a supercell of 48 atoms whose images lie 11.0 Å apart. There, at one mean-value k-point, away from Γ, VASP relaxed 14 defect structures with PBEsol, and then, with r²SCAN, the best at each charge that the defect held. A relaxation stops, often at its first step in the second functional, once it is predicted to gain under 4 meV more in the first or 8 meV in the second, and that gain is counted. One that runs out of steps may have up to 50 meV left. The size correction (after Kumagai and Oba) uses a static permittivity of 12.7 to 14.9 by axis."], "caution": "Some of these results are doubtful; see the notes after them.", "values": {"host_band_gap_eV": 1.37, "stable_charges": [1, 0, -1], "transition_levels": [{"charges": "+1/0", "above_valence_band_eV": 1.35, "below_conduction_band_eV": 0.02, "kind": "shallow donor"}, {"charges": "0/-1", "above_valence_band_eV": 1.36, "below_conduction_band_eV": 0.01}]}, "structure": {"cell": {"a": 7.75, "c": 4.481}, "sites": [["Cd", "4a", 0, 0, 0], ["P", "8f", 0.4234, 0.25, 0.125]], "relaxed_in": "r²SCAN", "starting_structure": "a calculated one from the Alexandria database"}, "ground_state": {"method": "r²SCAN", "program": "our DFT code", "energy_above_hull_meV_per_atom": 20, "magnetic_order": "none"}, "notes_on_the_results": {"notes": ["VASP then ran HSE06 on three of the defect's structures and on the perfect cell, with the atoms held. Those are the states that were stable in r²SCAN or might become so, and the hybrid hasn't tested any other charge. The valence-band top is the perfect cell's highest level, moved by r²SCAN's step from its k-point to the true top, and the gap of 1.4 eV is HSE06's by our DFT code.", "As the Fermi level rises through the gap, the defect's charge goes from +1 to 0, then −1. (+1/0) is shallow: no deeper state of its electron was found, and a hydrogen-like model with a calculated band mass of 0.31 free-electron masses binds it by roughly 0.024 eV. (0/−1) lies 1.36 eV above the valence-band top and 0.01 eV below the conduction-band bottom.", "Counting from the valence-band top, the study from r²SCAN's energies, in the same gap, has (+1/−1) at 1.26 eV.", "At a charge of +1, its 2 nearest P (at first 2.21 Å away) move about 0.5 Å inwards, and its 2 nearest Cd (at first 2.63 Å away) move about 0.4 Å outwards, and two P have formed a bond of 2.29 Å. At a charge of −1, its 2 nearest P (at first 2.21 Å away) move by up to 0.1 Å outwards and 0.1 Å inwards, and its 2 nearest Cd (at first 2.63 Å away) move by up to 0.2 Å outwards and 0.3 Å inwards.", "A shallow level's depth isn't the hybrid's own, since the model takes its mass and permittivity from the study in r²SCAN. The level (0/−1) lies so near the conduction-band bottom that the charge −1 may not be stable.", "The remaining notes are on the crystal's structure and ground state.", "The crystal lies 20 meV per atom above another structure of this formula, one from the Materials Project in space group P4_12_12.", "At its size, the gap in r²SCAN is typically 20 to 40% too narrow, by our tests, and can be under half the real one."], "on_the_method": {"known_error": "This sort of defect wasn't checked systematically, but donors' levels deeper than 0.1 eV were 0.3 eV from measured ones on average, and anion vacancies' 0.5 eV."}}, "run_times": {"this_property": ["Our DFT code, r²SCAN single point (6 atoms, 81 k-points): 5 s on 4 vCPUs (AMD EPYC).", "Our DFT code, HSE06 single point with band energies (6 atoms, 6×6×6 k-mesh, bands at 1 k-point): 45 s on 16 vCPUs (AMD EPYC).", "Our DFT code, r²SCAN single point with band energies (6 atoms, 192 k-points, bands at 4 k-points): 8 s on 4 vCPUs (AMD EPYC).", "Our DFT code, r²SCAN DFPT Γ-point phonons, permittivity and Born charges with their ground state (6 atoms, 108 k-points, 9×9×9 k-mesh for the density and further k-points of its own for the field's response): 92 s on 4 vCPUs (AMD EPYC).", "pydefect, finite-size charge corrections, 15 runs: 2 to 3 s each on 4 vCPUs, summing to 39 s.", "Its runs, timed or not, include those on the perfect crystal, and the semilocal search for the defect's structures."]}}